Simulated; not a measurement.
{"formula": "La3VN5", "space_group": "I4/mcm", "property": "plasma frequency and Fermi velocity", "method": {"name": "r²SCAN", "program": "The DFT code and BoltzTraP2 26.3.1", "known_error": "In our tests on 28 metals, its plasma frequencies missed the measured ones by 13% in the median and were mostly too high, most of all in the magnets Fe and FeSn, at 1.7 and 2.6 times the measured."}, "notes": ["BoltzTraP2 interpolated the bands from 520 irreducible k-points. The sums over the Fermi surface are at 300 K, without spin–orbit coupling. The plasma frequency is Drude's, unscreened. All electrons are taken to have one mean free path λ, which isn't calculated. Correlations that make electrons heavier are left out.", "These are the figures of the magnetic order that is given, and can change much with that order.", "The remaining notes are on the crystal's structure and ground state.", "r²SCAN can give a metal moments that are too large, or that the real one lacks, and can choose the wrong order."], "structure": {"cell": {"a": 6.893, "c": 11.396}, "sites": [["La", "4a", 0, 0, 0.25], ["La", "8h", 0.1745, 0.6745, 0], ["V", "4b", 0, 0.5, 0.25], ["N", "4c", 0, 0, 0], ["N", "16l", 0.1442, 0.6442, 0.3477]], "relaxed_in": "r²SCAN", "starting_structure": "a calculated one from the Alexandria database"}, "values": {"plasma_frequency_eV": 2.01, "rms_fermi_velocity_1e5_m_per_s": 2.43, "resistivity_times_mean_free_path_1e-16_ohm_m2": 32.7, "lowest_plasma_frequency_eV": 1.69, "highest_plasma_frequency_eV": 2.15, "resistivity_times_mean_free_path_along_best_axis_1e-16_ohm_m2": 29.4, "resistivity_times_mean_free_path_along_worst_axis_1e-16_ohm_m2": 41.9, "spin_polarisation_of_current_percent": -96}, "ground_state": {"method": "r²SCAN", "program": "dft", "energy_above_hull_meV_per_atom": 20, "magnetic_order": "ferromagnetic"}, "notes_on_the_results": {"notes": ["The plasma frequency is 2.15 eV in the ab plane and 1.69 along c, with a root mean square of 2.01.", "The resistivity times λ is 29.4 × 10⁻¹⁶ Ω m² in the ab plane and 41.9 along c, with a harmonic mean of 32.7.", "The mean plasma frequency is 0.28 eV for the majority spin and 1.99 eV for the minority spin, which add in squares. In these sums the two spins have 0.02 and 0.37 states per eV and atom, with root-mean-square velocities of 1.50 and 2.47 × 10⁵ m/s. With one relaxation time, the current's spin polarisation is 96%, in favour of the minority spin."]}, "run_times": {"this_property": ["r²SCAN single point with band energies, 7 runs (18 atoms, 300 k-points, spin-polarised): from 20 s (bands at 34 k-points) to 85 s (bands at 320 k-points) on 16 vCPUs (AMD EPYC), summing to 7.1 min.", "BoltzTraP2, band interpolation and Boltzmann transport, 4 runs (18 atoms, 11 bands): from 4 s (34 irreducible k-points) to 7 s (520 irreducible k-points) on 4 vCPUs (AMD EPYC), summing to 19 s.", "Together these used 1.9 vCPU-hours."]}}